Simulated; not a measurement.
{"formula": "La4Au5Ge2", "space_group": "P2/m", "property": "electric field gradients and quadrupole couplings", "method": {"name": "r²SCAN", "program": "dft", "known_error": "These runs use's own PAW data, which differ from the ground state's."}, "notes": ["The gradients are for atoms at rest. Vzz is the tensor's principal value of largest size. A coupling is the size of eQVzz/h, for the isotope's tabulated quadrupole moment Q (Stone, IAEA, INDC(NDS)-0833, 2021). A site's number counts its element's sites in the structure's order.", "Spin–orbit coupling is left out, which can move the gradients at and beside Au. In our tests it moved some heavy elements' by next to nothing, and Bi's in Bi₂Se₃ by over half."], "caution": "Some of these results are doubtful; see the notes after them.", "structure": {"cell": {"a": 7.645, "b": 4.111, "c": 8.761, "beta": 92.4}, "sites": [["La", "2m", 0.2427, 0, 0.3816], ["La", "2m", 0.2773, 0, 0.8604], ["Au", "1b", 0, 0.5, 0], ["Au", "2n", 0.0812, 0.5, 0.6453], ["Au", "2n", 0.3654, 0.5, 0.118], ["Ge", "2n", 0.4367, 0.5, 0.6263]], "relaxed_in": "r²SCAN", "starting_structure": "a calculated one from the Alexandria database"}, "values": {"sites": {"La1": {"Vzz_1e21_V_per_m2": 6.94, "asymmetry": 0.11, "isotope": "139La", "quadrupole_coupling_size_MHz": 34.6, "highest_NQR_line_MHz": 7.4}, "La2": {"Vzz_1e21_V_per_m2": 9.15, "asymmetry": 0.66, "isotope": "139La", "quadrupole_coupling_size_MHz": 45.6, "highest_NQR_line_MHz": 9.32}, "Au1": {"Vzz_1e21_V_per_m2": 39.0, "asymmetry": 0.69, "Vzz_axis": "along b", "isotope": "197Au", "quadrupole_coupling_size_MHz": 515, "highest_NQR_line_MHz": 278}, "Au2": {"Vzz_1e21_V_per_m2": 28.6, "asymmetry": 0.43, "Vzz_axis": "along b", "isotope": "197Au", "quadrupole_coupling_size_MHz": 378, "highest_NQR_line_MHz": 194}, "Au3": {"Vzz_1e21_V_per_m2": 31.1, "asymmetry": 0.52, "Vzz_axis": "along b", "isotope": "197Au", "quadrupole_coupling_size_MHz": 412, "highest_NQR_line_MHz": 215}, "Ge": {"Vzz_1e21_V_per_m2": -6.21, "asymmetry": 0.64, "isotope": "73Ge", "quadrupole_coupling_size_MHz": 29.4, "highest_NQR_line_MHz": 4.73}}}, "ground_state": {"method": "r²SCAN", "program": "dft", "energy_above_hull_meV_per_atom": 98, "magnetic_order": "none"}, "notes_on_the_results": {"notes": ["By Löwdin's projections in the DFT code, Au1's d orbitals hold 9.68 electrons, and dxy + dx²−y² − (dxz + dyz)/2 − dz² is 0.00, with z along the axis of Vzz; Au2's d orbitals hold 9.60 electrons, and dxy + dx²−y² − (dxz + dyz)/2 − dz² is 0.00, with z along the axis of Vzz; Au3's d orbitals hold 9.60 electrons, and dxy + dx²−y² − (dxz + dyz)/2 − dz² is 0.00, with z along the axis of Vzz. These counts move charge from anions to cations, so they compare only between sites with like neighbours, and to about 0.03 electron. A positive imbalance makes Vzz more positive, but uneven p orbitals, which aren't counted, often outweigh it.", "The gradient at Au1, Au2 and Au3 is less sure than the known error says. Those of linear gold(I) were 11 to 38% too small, and those of square-planar gold(III) up to 1.9 mm/s off, most of all where the measured one is near zero.", "At La1, La2 and Ge, a coarser mesh of k-points may change the gradient by up to a quarter, or by 0.04 × 10²¹ V/m² where it is small."]}, "run_times": {"this_property": ["r²SCAN single point with electric field gradients (11 atoms, 660 k-points): 6.4 min on 4 vCPUs (Intel Xeon).", "r²SCAN single point with electric field gradients on a coarser k-mesh as a check (11 atoms, 320 k-points): 52 s on 4 vCPUs (Intel Xeon).", "r²SCAN single point (11 atoms, 320 k-points): 33 s on 16 vCPUs (Intel Xeon).", "Together these used 38 vCPU-minutes."]}}